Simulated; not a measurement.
{"formula": "CaCoZn", "space_group": "Cm", "property": "magnetic moments under pressure", "method": {"name": "r²SCAN, from cells of slightly less and more volume with the shape and atoms relaxed, at 0 K", "program": "dft", "known_error": "In our tests of r²SCAN on three strongly magnetic metals, the net moment's fall with pressure was within 12% of the measured one in two of them, but three times too small in YFe₂, and in 29 crystals whose d ln m/d ln V was 1 or more, another meta-GGA found no magnetic order in half, and typically differed by a factor of two in the rest."}, "notes": ["The remaining notes are on the crystal's structure and ground state.", "r²SCAN puts the magnetic metals Cr, Fe and Co too low in energy beside many of their compounds, so one that has been made can seem unstable, most of all where that element is among its competing phases.", "r²SCAN can give a metal moments that are too large, or that the real one lacks, and can choose the wrong order."], "structure": {"cell": {"a": 10.472, "b": 4.062, "c": 5.317, "beta": 93.87}, "sites": [["Ca", "2a", 0, 0, 0], ["Ca", "2a", 0.4301, 0, 0.5036], ["Co", "2a", 0.1619, 0, 0.5358], ["Co", "2a", 0.6999, 0, 0.7435], ["Zn", "2a", 0.2732, 0, 0.9855], ["Zn", "2a", 0.7069, 0, 0.2612]], "relaxed_in": "r²SCAN", "starting_structure": "a calculated one from the Alexandria database"}, "values": {"log_moment_slope_with_log_volume": 0.59, "hydrostatic_bulk_modulus_GPa": 59.1}, "ground_state": {"method": "r²SCAN", "program": "dft", "energy_above_hull_meV_per_atom": 117, "magnetic_order": "ferromagnetic"}, "notes_on_the_results": {"notes": ["With 2% less and more volume (steps of 0.02 in ln V), and the shape and atoms relaxed, in the same magnetic order, the pressure changes by +1.23 and −1.13 GPa, which is a bulk modulus of 59.1 GPa. Each 1% of volume changes a by 0.40%, b by 0.19% and c by 0.41%, and the angles too.", "The integral of the spin density's size, which is 0.75 μB per atom, changes by −1.22% when squeezed and by +1.16% when stretched, so d ln m/d ln V is 0.59. The net moment changes by −0.013 and +0.013 μB per formula unit."]}, "run_times": {"this_property": ["r²SCAN relaxation in a fixed cell, 7 runs (6 atoms, 768 k-points, spin-polarised): from 46 s (1 step) to 2.2 min (4 steps) on 16 vCPUs, summing to 10 min."]}}